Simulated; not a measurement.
{"formula": "Er2SiO5", "space_group": "C2/c", "property": "elastic stiffness", "method": {"name": "r²SCAN, from the stresses under strains of about 1% with the atoms relaxed, at 0 K", "program": "our DFT code", "known_error": "In our tests of r²SCAN on semiconductors and insulators without moments, the bulk modulus was typically 6% from the measured one (167 crystals), and the shear modulus 4%, mostly too high (57)."}, "notes": ["The constants are the independent ones, in Voigt's notation, with x along a and y in the plane of a and b.", "The first three moduli are a polycrystal's, as Hill's means of Reuss's and Voigt's bounds, and they give the sound speeds and the Debye temperature. The hydrostatic bulk modulus is a single crystal's, in the limit of zero pressure. The minimum conductivity is Cahill's estimate of what vibrations alone would carry in the same solid fully disordered, at high temperature, and isn't the crystal's.", "An elastically stable crystal can still have unstable vibrations.", "With 4f held in the core, any softening from those electrons' order or their response to a strain is left out. In our tests on 19 such crystals of trivalent lanthanides, eight of them elements, the bulk modulus was typically 4% from the measured one.", "The remaining notes are on the crystal's structure and ground state.", "Er is calculated as trivalent, with its 4f electrons held in the core, so their moment and levels are left out. Its PAW file is pslibrary's, regenerated with an added f projector that was set by agreement with VASP.", "The gap in r²SCAN is usually too narrow, but the 4f levels that are left out, above all Pr's and Tb's, can really lie inside a wide gap, and make the real one narrower still."], "structure": {"cell": {"a": 14.332, "b": 6.659, "c": 10.281, "beta": 122.24}, "sites": [["Er", "8f", 0.0365, 0.244, 0.465], ["Er", "8f", 0.1405, 0.1255, 0.835], ["Si", "8f", 0.1819, 0.4083, 0.3079], ["O", "8f", 0.0182, 0.0968, 0.8983], ["O", "8f", 0.0888, 0.4982, 0.1404], ["O", "8f", 0.1188, 0.2102, 0.3206], ["O", "8f", 0.2012, 0.4318, 0.9396], ["O", "8f", 0.2025, 0.1478, 0.675]], "relaxed_in": "r²SCAN", "starting_structure": "a calculated one from the Materials Project"}, "values": {"bulk_modulus_GPa": 101, "shear_modulus_GPa": 67.6, "young_modulus_GPa": 166, "poisson_ratio": 0.23, "elastically_stable": true, "elastic_constants_GPa": {"C11": 233, "C12": 62.7, "C13": 81.5, "C22": 188, "C23": 13.2, "C33": 198, "C44": 63.9, "C55": 85.0, "C66": 53.9, "C15": -14.3, "C25": -3.4, "C35": 25.7, "C46": 15.0}, "density_g_per_cm3": 7.08, "hydrostatic_bulk_modulus_GPa": 97.4, "bulk_modulus_bounds_GPa": [97.4, 104], "shear_modulus_bounds_GPa": [63.8, 71.3], "universal_anisotropy_index": 0.65, "bulk_over_shear_modulus": 1.49, "young_moduli_along_x_y_z_GPa": [175, 170, 158], "linear_compressibilities_along_x_y_z_per_TPa": [1.56, 4.5, 4.22], "longitudinal_sound_speed_km_per_s": 5.19, "transverse_sound_speed_km_per_s": 3.09, "mean_sound_speed_km_per_s": 3.42, "debye_temperature_K": 433, "minimum_lattice_thermal_conductivity_W_per_m_K": 1.1}, "measured": ["Measured: density 6.8 g/cm³."], "ground_state": {"method": "r²SCAN", "program": "our DFT code", "energy_above_hull_meV_per_atom": 0, "magnetic_order_without_4f_moments": "none"}, "run_times": {"this_property": ["Our DFT code, r²SCAN relaxation in a fixed cell for the elastic constants, 9 runs (32 atoms, 48 k-points): from 18 s (3 steps) to 36 s (5 steps) on 16 vCPUs (AMD EPYC), summing to 4.3 min."]}}